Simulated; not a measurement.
{"formula": "Na2ScBr5", "space_group": "Cmcm", "property": "effective masses", "method": {"name": "r²SCAN+rVV10 without spin–orbit coupling or phonons, as the bare bands' conductivity masses, averaged over each edge's carriers at 300 K", "program": "The DFT code and BoltzTraP2 26.3.1"}, "notes": ["A carrier's mass is the harmonic mean over directions.", "The distance to the next band is the least at one k-point, among the states within 0.1 eV of the edge.", "Coordinates of k are in the reciprocal axes of the conventional cell.", "The remaining notes are on the crystal's structure and ground state.", "The gap of a halide in r²SCAN+rVV10 is typically 25 to 35% too narrow, by our tests."], "caution": "Some of these results are doubtful; see the notes after them.", "structure": {"cell": {"a": 5.523, "b": 13.637, "c": 13.507}, "sites": [["Na", "8f", 0, 0.1571, 0.0638], ["Sc", "4c", 0, 0.8127, 0.25], ["Br", "4c", 0, 0.291, 0.25], ["Br", "8f", 0, 0.0517, 0.6197], ["Br", "8f", 0, 0.3193, 0.603]], "relaxed_in": "r²SCAN+rVV10", "starting_structure": "a calculated one from the Alexandria database"}, "values": {"electron_mass_mₑ": 3.4, "electron_masses_by_direction_mₑ": {"along a": 1.6, "along b": 5.7, "along c": 12}, "electron_density_of_states_mass_mₑ": 3.8, "effective_density_of_conduction_states_at_300_K_per_cm3": 1.9e+20, "conduction_bottom_at": "zone-boundary point k = (0, 1, 0)", "distance_to_the_next_conduction_band_eV": 0.0, "hole_mass_mₑ": 2.2, "hole_masses_by_direction_mₑ": {"along c": 1.1, "along b": 2.4, "along a": 15}, "hole_density_of_states_mass_mₑ": 2.8, "effective_density_of_valence_states_at_300_K_per_cm3": 1.2e+20, "valence_top_at": "Γ", "distance_to_the_next_valence_band_eV": 0.1}, "ground_state": {"method": "r²SCAN+rVV10", "program": "dft", "energy_above_hull_meV_per_atom": 79, "magnetic_order": "none"}, "notes_on_the_results": {"on_the_method": {"known_error": "We have no test on bands as narrow as its electrons', whose masses depend strongly on the functional, and whose real carriers often hop as small polarons, while in our tests the holes' masses of nine semiconductors were 13% off HSE06's."}}, "run_times": {"this_property": ["r²SCAN+rVV10 single point with band energies, 5 runs (16 atoms, 16 k-points): from 5 s (bands at 30 k-points) to 26 s (bands at 172 k-points) on 16 vCPUs, summing to 80 s.", "BoltzTraP2, band interpolation and Boltzmann transport (16 atoms, 14 bands, 398 irreducible k-points): 4 s on 4 vCPUs (AMD EPYC).", "Together these used 22 vCPU-minutes."]}}